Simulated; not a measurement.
{"formula": "NaNp5S8", "space_group": "I-4", "property": "refractive index and optical absorption", "method": {"name": "r²SCAN by independent particles, moved to HSE06's gap, without excitons, local fields, phonons or spin–orbit coupling", "program": "dft", "known_error": "In our test on PbTe, whose gap spin–orbit coupling nearly closes, this method falsely made it a solar cell of 28% efficiency."}, "notes": ["In a magnet one shift for all transitions is crude, and those within an ion's own shell, which colour many such crystals, are missing. Its magnetic order, with its orbitals, has less symmetry than the given structure, and so adds to any difference between polarisations. Domains, or warmth, would average that part out. With Np, spin–orbit coupling could lower the edge by anything from almost nothing to about 1.2 eV, and no value from this spectrum is corrected for that. If p, d or f levels of Np form a band edge, spin–orbit coupling mixes them, which can brighten a weak or forbidden transition, though not one that parity forbids, and can shrink the spread between polarisations. r²SCAN misplaces the f levels of Np, so the transitions from or to them are unreliable.", "Spin–orbit coupling, which is left out, splits a partly filled f shell, and may change the gap and this spectrum markedly.", "The onsets share the error of HSE06's gap. We have no test on such magnets, and in our tests on four magnetic dioxides of actinides HSE06 missed the measured gap by 0.3 eV on average.", "The remaining notes are on the crystal's structure and ground state.", "A partly filled 5f shell has several states in r²SCAN, and a calculation can end in one that is up to 0.1 eV per atom above the lowest, with another gap and another ranking of the magnetic orders.", "The ground state's moments on neptunium are the spins alone, without the orbital moments that spin–orbit coupling brings. The real moments on neptunium, and their order, may be quite different, or they may vanish.", "r²SCAN puts the filled 5f levels of neptunium too high and the empty ones too low, so the real gap may be much wider than r²SCAN's.", "With spin–orbit coupling a gap in r²SCAN is usually too narrow, so it needn't be nearer the real one than the gap without.", "r²SCAN can choose the wrong magnetic order, or give one to a crystal that really has none."], "caution": "Some of these results are doubtful; see the notes after them.", "values": {"refractive_index_at_long_wavelengths": 2.84, "electronic_permittivity": 8.07, "refractive_index_at_589_nm": 3.64, "refractive_index_at_589_nm_by_polarisation": {"across c": 3.54, "along c": 3.83}, "birefringence_at_long_wavelengths": 0.047, "birefringence_at_589_nm": 0.368, "abbe_number": null, "onset_of_direct_absorption_at_1_per_μm_eV": 1.96, "onset_above_band_gap_eV": 0.05, "onset_of_direct_absorption_at_10_per_μm_eV": 2.11, "direct_absorption_at_589_nm_per_μm": 9.5, "efficiency_of_an_ideal_solar_cell_0.5_μm_thick_by_direct_absorption_percent": 23.1}, "structure": {"cell": {"a": 8.524, "c": 8.527}, "sites": [["Na", "2a", 0, 0, 0], ["Np", "2c", 0, 0.5, 0.25], ["Np", "8g", 0.1324, 0.252, 0.6281], ["S", "8g", 0.0748, 0.3284, 0.9494], ["S", "8g", 0.0759, 0.1802, 0.3095]], "relaxed_in": "r²SCAN", "starting_structure": "a calculated one from the Alexandria database"}, "ground_state": {"method": "r²SCAN", "program": "dft", "energy_above_hull_meV_per_atom": 11, "magnetic_order": "antiferromagnetic"}, "notes_on_the_results": {"notes": ["Spin–orbit coupling takes much of r²SCAN's gap, so this spectrum, which lacks it, may be far from the real one.", "Every transition is moved up by 0.91 eV, which makes the least direct gap 1.93 eV, as in HSE06. That is also its band gap, to within 0.02 eV.", "The transition across r²SCAN's least direct gap is forbidden or nearly so: its Kane energy 2|p|²/m is under 0.01 eV. The first transition at that point whose mean Kane energy is 1 eV or more lies 2.64 eV higher.", "Some polarisation reaches 1 per μm at 1.94 eV, and at 2.06 eV all of them do, a spread of 0.12 eV. By axis, it is first reached at 1.96 eV across c and 1.98 eV along c.", "Up to 9 eV, the mean ε₂, smoothed by 0.1 eV, has peaks of 5.8 at 2.5 eV and 8.9 at 6.5 eV.", "Light of 589 nm lies above the direct gap, so the index there is the real part of a complex one, which we haven't tested and which can change fast with the wavelength. The mean index doesn't rise from 656 nm to 486, where it is 3.31 and 3.01, so it has no Abbe number.", "Sunlight (AM1.5G) offers 16.6 mA/cm² above the band gap of 1.92 eV, of which a film 500 nm thick on a mirror, with no reflection at its front, absorbs 15.5. With only the radiative loss of a perfect absorber with that gap, a film's efficiency would be 23.1%.", "The order of its spins splits polarisations that the given structure makes alike, so the spread of the onsets is unsure, and the birefringence may owe something to that order.", "The remaining notes are on the crystal's structure and ground state.", "In its magnetic order, a distortion shifts atoms by up to 0.03 Å, which is averaged out in the structure that is given.", "The ground state's band edges weren't searched for again with spin–orbit coupling, so its gap with that may be too wide."]}, "run_times": {"this_property": ["HSE06 single point with band energies, with its SCF unconverged (28 atoms, 16 k-points, bands at 4 k-points, spin-polarised): 3.1 min on 32 vCPUs (Intel Xeon).", "HSE06 single point with band energies, 2 runs (28 atoms, 16 k-points, bands at 4 k-points, spin-polarised): 50 to 97 min each on 32 vCPUs (Intel Xeon).", "PBEsol+U single point, 2 runs (28 atoms, 4 k-points, spin-polarised): 65 s to 12 min each on 4 vCPUs (Intel Xeon).", "PBEsol+U search for the lowest filling of the orbitals (28 atoms, 4 k-points, spin-polarised, light settings): 21 min on 4 vCPUs (Intel Xeon).", "r²SCAN single point with independent-particle optics, with its SCF unconverged (28 atoms, 60 k-points, 236 empty bands, spin-polarised): 9.2 min on 16 vCPUs (Intel Xeon).", "r²SCAN single point with independent-particle optics (28 atoms, 60 k-points, 236 empty bands, k·p interpolation between the k-points, spin-polarised): 64 min on 32 vCPUs (Intel Xeon).", "r²SCAN single point with independent-particle optics (28 atoms, 60 k-points, 1 k-point for the optics, 160 empty bands, spin-polarised): 21 min on 16 vCPUs (Intel Xeon).", "Together these used 124 vCPU-hours."]}}